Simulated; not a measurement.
{"formula": "C10H12CuN4O6", "space_group": "P-1", "property": "effective masses", "method": {"name": "r²SCAN+rVV10 without spin–orbit coupling or phonons, as the bare bands' conductivity masses, averaged over each edge's carriers at 300 K", "program": "The DFT code and BoltzTraP2 26.3.1"}, "notes": ["A carrier's mass is the harmonic mean over directions.", "The distance to the next band is the least at one k-point, among the states within 0.1 eV of the edge.", "The moments are held in their order, which a real crystal may have lost at 300 K. Another order, even of nearly the same energy, can halve or double a heavy mass.", "Values are capped at 50 mₑ. A heavier mass is only rough, and the interpolation's noise can make it far too light.", "Coordinates of k are in the reciprocal axes of the conventional cell.", "The remaining notes are on the crystal's structure and ground state.", "r²SCAN binds monovalent Cu in oxides too weakly against divalent Cu and the metal, by about 0.1 eV for each Cu atom in our test against measurement. So it makes Cu₂O unstable against CuO and Cu, though the real one is stable.", "Without a U, the gap in r²SCAN+rVV10 of a compound with moments on an open d shell can be several times too narrow.", "r²SCAN+rVV10 can choose the wrong magnetic order, or give one to a crystal that really has none."], "caution": "Some of these results are doubtful; see the notes after them.", "values": {"electron_mass_mₑ": "over 50", "electron_masses_by_direction_mₑ": {"along c": "over 50", "at 6° from the normal to the bc plane": "over 50", "at 3° from the normal to the ac plane": "over 50"}, "electron_density_of_states_mass_mₑ": 21, "effective_density_of_conduction_states_at_300_K_per_cm3": 2.5e+21, "conduction_bottom_at": "zone-boundary point k = (0.5, 0, 0.5)", "distance_to_the_next_conduction_band_of_its_spin_eV": 2.05, "hole_mass_mₑ": "over 50", "hole_masses_by_direction_mₑ": {"at 8° from [1−11]": "over 50", "at 13° from [10−1]": "over 50", "at 15° from b": "over 50"}, "hole_density_of_states_mass_mₑ": 19, "effective_density_of_valence_states_at_300_K_per_cm3": 2.1e+21, "valence_top_at": "zone-boundary point k = (0.5, 0, 0)", "distance_to_the_next_valence_band_of_its_spin_eV": 0.09}, "structure": {"cell": {"a": 7.794, "b": 9.056, "c": 9.088, "alpha": 72.28, "beta": 75.11, "gamma": 83.19}, "sites": [["Cu", "2i", 0.1413, 0.237, 0.0356], ["C", "2i", 0.018, 0.4744, 0.7771], ["C", "2i", 0.0428, 0.7569, 0.6431], ["C", "2i", 0.0571, 0.3829, 0.335], ["C", "2i", 0.0788, 0.6744, 0.1866], ["C", "2i", 0.1376, 0.9492, 0.693], ["C", "2i", 0.2152, 0.4315, 0.7173], ["C", "2i", 0.225, 0.9498, 0.5418], ["C", "2i", 0.2489, 0.354, 0.2622], ["C", "2i", 0.4848, 0.2947, 0.098], ["C", "2i", 0.4592, 0.6632, 0.7908], ["O", "2i", 0.045, 0.7853, 0.0682], ["O", "2i", 0.176, 0.6844, 0.2702], ["O", "2i", 0.2624, 0.0061, 0.0312], ["O", "2i", 0.2874, 0.3345, 0.8217], ["O", "2i", 0.29, 0.4876, 0.577], ["O", "2i", 0.4727, 0.9038, 0.2367], ["N", "2i", 0.0247, 0.8281, 0.7549], ["N", "2i", 0.1633, 0.8278, 0.5133], ["N", "2i", 0.3023, 0.3054, 0.133], ["N", "2i", 0.3908, 0.3742, 0.3113], ["H", "2i", 0.0049, 0.4986, 0.8906], ["H", "2i", 0.0434, 0.403, 0.4498], ["H", "2i", 0.1481, 0.0255, 0.7608], ["H", "2i", 0.2007, 0.7937, 0.4121], ["H", "2i", 0.1762, 0.9289, 0.0446], ["H", "2i", 0.326, 0.0212, 0.454], ["H", "2i", 0.3272, 0.9601, 0.1166], ["H", "2i", 0.3845, 0.4179, 0.4045], ["H", "2i", 0.3282, 0.6581, 0.7752], ["H", "2i", 0.4285, 0.0435, 0.8465], ["H", "2i", 0.4392, 0.7408, 1.0036], ["H", "2i", 0.4863, 0.2043, 0.751]], "relaxed_in": "r²SCAN+rVV10", "starting_structure": "a measured one from the Crystallography Open Database"}, "ground_state": {"method": "r²SCAN+rVV10", "program": "dft", "energy_above_hull_meV_per_atom": 160, "magnetic_order": "antiferromagnetic", "kind_of_order_is_decided_in_this_method": false}, "notes_on_the_results": {"notes": ["Electrons, whose edge lies at the zone-boundary point k = (0.5, 0, 0.5): 120 mₑ along c, 3000 at 6° from the normal to the bc plane and 14000 at 3° from the normal to the ac plane, with a harmonic mean of 350. Their density-of-states mass, with all bands and valleys, is 21.4 mₑ. At the edge's own wavevector, the next band of its spin lies 2.15 eV higher. Among the states within 0.1 eV of the edge, that vertical distance falls to about 2.05 eV.", "Holes, whose edge lies at the zone-boundary point k = (0.5, 0, 0): 160 mₑ at 8° from [1−11], 290 at 13° from [10−1] and 770 at 15° from b, with a harmonic mean of 280. Their density-of-states mass, with all bands and valleys, is 19.2 mₑ. At the edge's own wavevector, the next band of its spin lies 0.10 eV lower. Among the states within 0.1 eV of the edge, that vertical distance falls to about 0.09 eV.", "HSE06 puts the conduction bottom at zone-boundary point k = (0.5, 0.5, 0.5), so the electrons' masses may differ from these.", "HSE06 puts the valence top at zone-boundary point k = (0.5, 0.5, 0.5), so the holes' masses may differ from these.", "The gap of these bands, 1.95 eV, is well under HSE06's, 3.64, but HSE06 can overstate the gaps of such compounds, so either may be the nearer.", "The remaining notes are on the crystal's structure and ground state.", "Its volume ends 5% smaller than in the measured structure from which it began. The calculation leaves out thermal and zero-point expansion.", "The magnetic order is undecided, since the lowest states are too close to rank with confidence.", "The gap depends on the order: in r²SCAN+rVV10 and on the same k-points, another state, with a net moment of 1.0 μB per formula unit, has a gap that is 0.07 eV narrower."], "on_the_method": {"known_error": "We have no test on magnets or on crystals of molecules or on bands as narrow as its electrons' and holes', whose masses depend strongly on the functional, and whose real carriers often hop as small polarons."}}, "run_times": {"this_property": ["r²SCAN+rVV10 single point with band energies, 5 runs (66 atoms, 75 k-points, spin-polarised): from 77 s (bands at 58 k-points) to 11 min (bands at 320 k-points) on 16 vCPUs, summing to 23 min.", "BoltzTraP2, band interpolation and Boltzmann transport (66 atoms, 12 bands, 189 irreducible k-points): 8 s on 4 vCPUs (AMD EPYC).", "Together these used 6.1 vCPU-hours."]}}